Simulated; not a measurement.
{"property": "adsorption energy", "adsorbate": "C2H6", "adsorbate_name": "ethane", "adsorbate_formula": "C2H6", "surface": "bare Ta(110)", "series": ["Adsorption of ethyl compounds, EtX, on bare Ta(110), changing the head group X", "Adsorption of C2H6 on the close-packed faces of bare metals, changing the metal"], "definition": "The energy of the slab with one adsorbate, less those of the relaxed clean slab and the free adsorbate, so that a negative one means binding. It has no zero-point, thermal or spin–orbit term.", "method": "Plane-wave PAW DFT, with a dipole correction and Gaussian smearing of 0.2 eV, extrapolated to none. r²SCAN+rVV10 relaxed the slabs at a cutoff of 570 eV with a shifted 3×3 mesh. rev-vdW-DF2, vdW-DF2 and RPBE each relaxed the lowest structure and its references again, with no search of its own (so a looser form may be lower in it) and with the slab scaled to its own lattice, at 510 eV (570 for vdW-DF2). The free adsorbate is in a box, at Γ with 0.01 eV of smearing. The DFT code's cutoffs are the middle of a smooth edge, and its single points have its search for lower electronic states. The slab's runs have no spin.", "slab": "The slab was cut from the bulk crystal, with 4 atomic layers. The lowest 2 are held at the bulk's places. Its cell has 64 Ta, and one adsorbate on one side, which is 0.81 per nm².", "search": "The learned potential PET-MAD with D3 and another learned potential proposed poses from 240 starts and 48 further moves. DFT took a few steps in 10 trials, and went on to relax 4. The search was for the whole molecule, and didn't look for its reactions, whose products may lie much lower. Starts were put in contact, so a barrier may lie between the gas and a structure here.", "known_errors": "Against 16 measured energies of NH₃ and small organic molecules on Cu, Ag, Au and Pt, r²SCAN+rVV10 failed our check. It missed them by 0.22 eV on average (31% of their mean), always binding too strongly, and changes between like cases by 0.22 eV (42%). The other methods' errors in the energies were 11% in rev-vdW-DF2, 34% in vdW-DF2 and 55% in RPBE (4 cases). Against the RPA on its own structures, on Cu, Ru, Mo and TiN, r²SCAN+rVV10 bound molecules more strongly by 0.42 eV on average (44%, in 38 cases), and atoms and radicals by 0.45 eV (12%, in 17). rev-vdW-DF2 did so by 21% and 13%. In 70 random cases, two searches that were at least as thorough as this one differed by over 0.05 eV in five (by up to 1.2 eV, or about 50%), and in a sixth only one of them found a minimum with the molecule whole. So a lower structure is missed in a few per cent or more. In 25 cases, 1.3 to 2 times the area moved the energy by 0.02 eV on average (1%), and 0.19 at most. On ten metallic faces two more held layers moved CO's and O's energies by 0.06 eV on average (2%), and by 0.13 at most.", "adsorption_energy_eV": {"r²SCAN+rVV10": -0.25, "rev-vdW-DF2": -0.2, "vdW-DF2": -0.18, "RPBE": -0.01}, "agreement": "The 4 functionals agree on the sign. They span 0.24 eV, or 96% of r²SCAN+rVV10's value.", "in_r²SCAN+rVV10": {"geometry": {"about": "A bond here is a distance within 0.4 Å of the sum of two covalent radii, or 0.3 Å with H.", "binding": "1 of its C is bonded to 1 Ta of the surface.", "bonds_to_the_surface": {"adsorbate C (which had bonds to 1 C and 3 H) to surface Ta": {"ang": [2.8], "bond_index_ICOBI": [0.1]}}, "height_of_its_lowest_C_over_the_outermost_Ta_ang": 2.95, "its_most_changed_bonds_free_and_adsorbed_ang": {"C–H": [[1.091, 1.114], [1.091, 1.112], [1.091, 1.092], [1.091, 1.091]], "C–C": [[1.522, 1.518]]}, "largest_move_in_the_slab_but_for_H_ang": {"Ta": 0.15}, "shortest_distance_to_its_periodic_images_ang": 9.42}, "parts_of_the_energy_eV": {"straining_the_slab": 0.08, "straining_the_adsorbate": 0.03, "joining_the_two_in_those_shapes": -0.36}, "rVV10's_term_within_the_whole_eV": -0.21, "bader_charges_e": {"net_on_the_adsorbate's_atoms": -0.07, "at_its_closest_bonds_before_and_after": {"adsorbate C (which had bonds to 1 C and 3 H)": [0.06, -0.04], "surface Ta": [-0.13, 0.05]}}, "dipole_of_the_free_adsorbate_debye": 0.0, "work_function_clean_and_covered_eV": [4.98, 4.48], "d_band_centre_of_the_clean_site_from_the_fermi_level_eV": {"Ta": 1.24}, "other_relaxed_structures": [{"binding": "Its H is near enough to the surface's Ta for a long or partial bond.", "closest_bonds": ["adsorbate H (which had bonds to 1 C) to surface Ta, 2.71 Å"], "energy_from_the_same_zero_eV": -0.24}], "structure": {"about": "In Å, from the slab's nearest atom, with z along the outward normal.", "cell_ang": [[11.41, 0.0, 0.0], [-3.803, 10.757, 0.0], [0.0, 0.0, 28.0]], "adsorbate": ["C -0.01 0.04 2.80", "C 0.67 1.06 3.69", "H -0.77 0.53 2.15", "H -0.56 -0.73 3.35", "H 0.74 -0.50 2.19", "H -0.06 1.58 4.32", "H 1.20 1.81 3.10", "H 1.39 0.58 4.35"], "nearest_atoms_of_the_slab": ["Ta 0.00 0.00 0.00", "Ta -2.87 0.00 -0.16", "Ta -0.96 2.71 -0.17", "Ta 2.87 0.00 -0.16", "Ta 0.96 -2.70 -0.16", "Ta 1.90 2.69 -0.17", "Ta -1.90 -2.69 -0.17", "Ta -3.82 2.70 -0.14", "Ta 3.82 -2.70 -0.14", "Ta -1.90 1.34 -2.38"]}}, "as_the_other_functionals_relaxed_it": {"rev-vdW-DF2": {"lattice_longer_by_percent": 0.2, "binding": "No atom of it is within bonding distance of the surface, and it has no ordinary hydrogen bond.", "distance_from_its_H_to_Ta_ang": 2.93}, "vdW-DF2": {"lattice_longer_by_percent": 2.7, "binding": "No atom of it is within bonding distance of the surface, and it has no ordinary hydrogen bond.", "distance_from_its_H_to_Ta_ang": 3.3}, "RPBE": {"lattice_longer_by_percent": 1.4, "binding": "No atom of it is within bonding distance of the surface, and it has no ordinary hydrogen bond.", "distance_from_its_H_to_Ta_ang": 4.99}}, "orbital_levels_from_the_vacuum_eV": {"about": "An empty level within 1.2 eV of the vacuum is left out.", "r²SCAN+rVV10": {"free_adsorbate": {"highest_filled": -8.42}}}, "runs_below": "They are those on the slab with its adsorbate, and any that ran out of memory. The references' had like inputs, and are left out with their warnings. The first steps were stopped after six on purpose, which the DFT code can call a failure.", "run_times": ["relaxations with a learned potential, and not DFT (72 atoms): 20 s on one shared H100.", "search for poses with the learned potential PET-MAD-S 1.6.0 and D3 (72 atoms): 397 s on 16 vCPUs (AMD EPYC).", "run in the DFT code that needed more memory, 16 runs: 131 to 2,919 s each on 8 vCPUs (AMD EPYC, Intel Xeon).", "r²SCAN+rVV10 first steps from several poses in the DFT code, 3 runs (72 atoms): 1,470 to 2,336 s each on 16 vCPUs (AMD EPYC, Intel Xeon).", "r²SCAN+rVV10 relaxation, 4 runs (72 atoms): 232 to 3,024 s each on 16 vCPUs (AMD EPYC, Intel Xeon).", "r²SCAN+rVV10 single point, 3 runs (72 atoms): 376 to 1,937 s each on 16 vCPUs (AMD EPYC, Intel Xeon).", "rev-vdW-DF2 relaxation (72 atoms): 1,849 s on 16 vCPUs (Intel Xeon).", "rev-vdW-DF2 single point (72 atoms): 250 s on 16 vCPUs (Intel Xeon).", "vdW-DF2 relaxation (72 atoms): 2,138 s on 16 vCPUs (Intel Xeon).", "vdW-DF2 single point (72 atoms): 212 s on 16 vCPUs (Intel Xeon).", "RPBE relaxation (72 atoms): 1,308 s on 16 vCPUs (Intel Xeon).", "RPBE single point (72 atoms): 384 s on 16 vCPUs (Intel Xeon)."]}